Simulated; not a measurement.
{"formula": "BaCaPdSi3", "space_group": "Fmmm", "property": "optical response and colour of a metal", "method": {"name": "r²SCAN", "program": "dft", "known_error": "In our tests on 21 metals, its reflectance near 633 nm missed the measured one by 4 percentage points in the median, but by 19 to 28 in copper, TiN and AuAl₂, and in an earlier test by 38 in VN."}, "notes": ["The spectrum is that of independent particles, without local fields or spin–orbit coupling. The free electrons' damping isn't calculated, but taken as 0.1 eV. The transitions between bands are smeared by 0.1 eV, and their lifetimes, which would smooth peaks and dips, are left out.", "A reflectance is a flat surface's at normal incidence, and the colour is that of its mirror reflection in daylight. They and ε are means over polarisations. The film is free-standing and has that mean ε, and the sunlight is AM1.5G. The sphere is far smaller than the wavelength, and a value for a range is a mean over photon energy. The dip is the lowest clear local minimum from 390 to 750 nm, and its place is only rough.", "The lowest plasmon is taken as the first energy at which ε₁ rises through zero with an ε₂ under 2, or under 5 if that zero is sharp. The strongest peak of energy loss can lie far higher. Over 8 eV ε₁ often grazes zero, so the plasmon can be many eV wide, and another zero could have counted. Its energy hasn't been tested against measurement."], "structure": {"cell": {"a": 8.39, "b": 9.445, "c": 14.274}, "sites": [["Ba", "8h", 0, 0.2465, 0], ["Ca", "8f", 0.25, 0.25, 0.25], ["Pd", "8i", 0, 0, 0.1687], ["Si", "8i", 0, 0, 0.3325], ["Si", "16n", 0.2468, 0, 0.4127]], "relaxed_in": "r²SCAN", "starting_structure": "a calculated one from the Open Quantum Materials Database"}, "values": {"unscreened_plasma_energy_of_free_electrons_eV": 3.05, "least_unscreened_plasma_energy_over_polarisations_eV": 1.71, "polarisation_of_plasmon_and_onset": "along c", "lowest_plasmon_eV": 12.26, "interband_onset_eV": null, "reflectance_percent": {"450 nm": 36, "550 nm": 35, "633 nm": 38, "650 nm": 39}, "permittivity_at_633_nm": {"ε1": 2.4, "ε2": 9.1}, "dip_in_reflectance": {"wavelength_nm": 480, "reflectance_percent": 34}, "interband_ε2": {"0.5 eV": 40, "0.75 eV": 26, "1 eV": 14, "1.25 eV": 11, "1.5 eV": 13, "2 eV": 8.7, "3 eV": 12, "5 eV": 6.1}, "colour_CIELAB": {"L*": 66, "a*": 3, "b*": -1, "C*": 3}, "sunlight_absorbed_by_an_opaque_piece_percent": 56, "daylight_through_a_10_nm_film_percent": 45, "width_of_hyperbolic_range_eV": 0.0, "absorption_of_a_small_sphere_in_water_um2_per_um3": {"400 to 700 nm": 15, "700 to 1350 nm": 8.1}, "mean_interband_ε2_from_800_to_2500_nm": 19}, "ground_state": {"method": "r²SCAN", "program": "dft", "energy_above_hull_meV_per_atom": 40, "magnetic_order": "none"}, "notes_on_the_results": {"notes": ["The free electrons' plasma energy is 3.05 eV (3.4 along a, 1.7 along b and 3.7 along c). The plasmon is given for light polarised along c, where the crystal conducts best. That polarisation's ε₁ first rises through zero at 1.23 eV, but with an ε₂ of 16 that is too damped to count as a plasmon. The lowest zero that is sharp, or has little loss, is the plasmon at 12.26 eV.", "Up to 8 eV, the mean ε₂ of the transitions between bands has a local peak of 13 at 3.3 eV. For light polarised along c, the ε₂ of the transitions between bands is already over 1 at 0.3 eV, the lowest energy that is looked at, so no onset is given. A clear window, in which it stays under 1 just above the plasmon, is looked for only where the plasmon lies under 5 eV.", "At 633 nm, by axis, ε is 2.8 + 11i along a, 6.6 + 5.0i along b and −2.2 + 11i along c. Depending on the polarisation, it reflects 40% along a, 26% along b and 48% along c, a contrast of 22 points.", "The absorption of a small sphere of it in water has no strong, clear peak between 0.5 and 5 eV, but rises to 75 μm² per μm³ by 5 eV. The sphere's plasmon needs ε₁ near −3.5 and a small ε₂.", "From 3.30 eV to 6.20 eV, ε₁ is negative for one polarisation and positive for another, and that is the widest of several such stretches. But to count as hyperbolic it has to be larger in size than ε₂ in both, and no such range is 0.05 eV wide. Within that stretch it comes nearest at 4.29 eV, where ε is −3.4 + 7.9i along a, 3.3 + 7.6i along b and −3.2 + 9.2i along c."]}, "run_times": {"this_property": ["r²SCAN single point with independent-particle optics (12 atoms, 243 k-points, 160 bands, k·p interpolation between the k-points): 2.5 min on 4 vCPUs (AMD EPYC)."]}}